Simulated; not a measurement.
{"reaction": "In(nPr)3 → InH(nPr)2 + propene", "what": "β-Hydride elimination from nPr in tripropylindium, in the gas", "ligands": {"nPr": "propyl"}, "about": "Each species is calculated as one uncharged molecule in vacuum, in its lowest form found, whatever its form in a real solid, liquid or vapour. Molecules are chosen to fill series, and some have never been made.", "series": ["β-Hydride elimination from nPr in M(nPr)3, in the gas", "β-Hydride elimination from X in InX3, in the gas", "β-Hydride elimination from nPr in In(nPr)Z2, in the gas"], "method": {"program": "The DFT code, in Gaussian basis sets, with all electrons and scalar relativity (X2C).", "structures": "Shapes, conformers and spins were searched with the learned potential OrbMol-v2. The lowest few of each spin were then relaxed in PBE0-D3(BJ), which also gave the harmonic vibrations. That used x2c-TZVPPall on C and H, and the energies' basis on other atoms.", "energies": "Single points on those structures, each with a search for lower electronic states, in x2c-TZVPPall (quadruple zeta from K on) with added diffuse functions, and with no counterpoise correction. Open shells are unrestricted, and so is a singlet where that lowers it. Each species has the spin that is lowest in ωB97M-V, which is the main method. ωB97M(2) is a double hybrid.", "CCSD(T)": "On restricted Hartree–Fock orbitals, in x2c-TZVPPall, plus MP2's change on going to x2c-QZVPPall with added diffuse functions. Hf to Hg instead have cc-pwCVTZ-PP and cc-pwCVQZ-PP, with core potentials. The valence is correlated, with any shells just under it, and the rest is frozen. It isn't extrapolated to a complete basis.", "thermal_terms": "An ideal gas at 1 bar, of rigid rotors with PBE0-D3(BJ)'s unscaled harmonic vibrations. The entropy of modes under about 100 cm⁻¹ is damped by Grimme's formula. Only one conformer counts, so entropies and free energies of floppy molecules are rough. All the methods share these terms, and the spin–orbit shift.", "charges_and_bond_orders": "Intrinsic charges and spin populations come from the DFT code's own form of intrinsic atomic orbitals, and bond orders are Wiberg–Mayer indices in similar orbitals.", "spin_orbit_coupling": "Its shift is that of self-consistent two-component PBE0, in a triple-zeta basis with spin–orbit core potentials on heavy atoms. A light degenerate radical has its first-order lowering instead, and a free F, Cl or Br atom has its hydride's shift plus that lowering (an atom's from the DFT code's built-in PBE atom)."}, "check_against_measurements": "This kind of step is unchecked, as the check had no such case. On 16 measured enthalpies of reductive elimination (of H2, CH4, SiH4 or a halogen, mostly from groups 13 and 14), ωB97M-V is off by a mean of 11 kJ/mol (3.7%), and passes the marks that were set beforehand.", "check_of_the_search": "Of 139 random reactions that were searched again, with 2.5 times the effort and other random starts, 0 of 263 species and 2 of 32 saddles came out over 4 kJ/mol lower. The largest fall in a barrier was 41 kJ/mol (13%). The reaction enthalpies moved by a mean of 0.1 kJ/mol (0.04%). That leaves out 1 whose repeat hadn't ended.", "products_less_reactants": {"enthalpy_at_298_K_kJ_per_mol": {"ωB97M-V": 90.5, "PBE0-D3(BJ)": 100.7, "r²SCAN-D4": 92.7, "ωB97M(2)": 93.7, "CCSD(T)": 92.4}, "agreement": "The 5 values agree on its sign. They span 10 kJ/mol, or 11% of ωB97M-V's.", "its_parts_kJ_per_mol": {"ωB97M-V electronic energy": 108.4, "spin–orbit shift": 0.0, "PBE0-D3(BJ) zero-point energy": -18.7, "heating to 298 K": 0.8}, "PBE0-D3(BJ)_entropy_at_298_K_J_per_mol_K": 177, "ωB97M-V_Gibbs_energy_at_1_bar_kJ_per_mol": {"298 K": 38, "500 K": -1, "700 K": -40}, "D3(BJ)_dispersion's_part_of_PBE0's_value_kJ_per_mol": 13.3}, "barrier": {"path": "One step, in the reactant's spin, in which a hydrogen moves from the ligand's β carbon to the centre, through a four-membered ring. No other mechanism was searched, and one may be faster.", "search": "It's the lowest found in 48 tries with the learned potential OrbMol-v2, refined in PBE0-D3(BJ). Only the potential's own saddle, which lies close by, was followed downhill to both sides.", "check_against_measurements": "This reaction counts as unchecked, as the check had too few cases like it. A check on 9 measured activation energies (of β-hydride elimination from alkyls of B, Al and Ga, and of the decay of SiH4, Si2H6 and GeH4) missed its marks, as only 5 gave a saddle in PBE0. With ωB97M-V added for such saddles, 9 of the same cases give one, and ωB97M-V is off by a mean of 10 kJ/mol (6.3%), and most on Si2H6, whose saddle lies under its products. Its changes between like molecules are 83% off, and too few are clear for a verdict.", "from_the_separate_reactants_to_the_saddle_without_tunnelling": {"enthalpy_at_298_K_kJ_per_mol": {"ωB97M-V": 143.0, "PBE0-D3(BJ)": 137.1, "r²SCAN-D4": 122.8, "ωB97M(2)": 142.1, "CCSD(T)": 141.8}, "agreement": "The 5 values agree on its sign. They span 20 kJ/mol, or 14% of ωB97M-V's.", "its_parts_kJ_per_mol": {"ωB97M-V electronic energy": 157.3, "spin–orbit shift": 0.2, "PBE0-D3(BJ) zero-point energy": -13.5, "heating to 298 K": -1.0}, "PBE0-D3(BJ)_entropy_at_298_K_J_per_mol_K": 5, "ωB97M-V_Gibbs_energy_at_1_bar_kJ_per_mol": {"298 K": 142, "500 K": 140, "700 K": 137}, "D3(BJ)_dispersion's_part_of_PBE0's_value_kJ_per_mol": 0.7}, "saddle_in_PBE0-D3(BJ)": {"imaginary_wavenumber_cm⁻¹": 835, "breaking": [{"bond": "C–H", "length_Å": 1.686, "order": 0.31}, {"bond": "In–C", "length_Å": 2.383, "order": 0.47}], "forming": [{"bond": "In–H", "length_Å": 1.876, "order": 0.53}], "moving_hydrogen's_intrinsic_charge_e": -0.13, "centre's_intrinsic_charge_e": 0.72, "atoms_Å": "In 0.000 0.000 0.000; C -2.702 -0.060 -2.197; C -2.641 1.108 -1.229; C -2.028 0.749 0.116; H -3.252 -0.900 -1.764; H -1.698 -0.421 -2.444; H -3.192 0.214 -3.133; H -3.657 1.494 -1.078; H -2.078 1.926 -1.688; H -1.998 1.615 0.781; H -2.629 -0.014 0.618; C 0.523 -3.119 1.483; C 1.668 -2.553 0.662; C 1.206 -1.723 -0.526; H 0.883 -3.749 2.299; H -0.076 -2.317 1.927; H -0.143 -3.723 0.863; H 2.309 -1.947 1.310; H 2.293 -3.383 0.310; H 0.613 -2.335 -1.213; H 2.057 -1.346 -1.098; C 3.040 1.518 0.761; C 1.640 1.909 0.392; C 1.205 1.828 -0.941; H 3.720 2.315 0.443; H 3.340 0.605 0.245; H 3.155 1.365 1.833; H 0.925 0.788 1.429; H 1.190 2.675 1.013; H 0.457 2.523 -1.302; H 1.864 1.388 -1.680"}}, "rates": {"method": "Transition-state theory for this one path, with no tunnelling or recrossing. It's capped where the step or its reverse would outrun the collisions of hard spheres 5 Å across. It's the forward rate alone, in the high-pressure limit, so a small molecule at a reactor's pressure can be far slower, and a surface far faster. The rates aren't checked against measurements, and an error of 10 kJ/mol changes one 8-fold at 300 °C. The methods share their entropies, whose error can be tenfold too, and isn't in the spread.", "200 °C": {"log10_of_the_rate_per_s": {"ωB97M-V": -2.4, "PBE0-D3(BJ)": -1.8, "r²SCAN-D4": -0.2, "ωB97M(2)": -2.3, "CCSD(T)": -2.3}, "spread_across_methods_in_powers_of_ten": 2.2, "in_ωB97M-V": {"set_by": "the saddle", "ΔH_kJ_per_mol": 143, "log10_of_the_prefactor_of_exp(−ΔH/RT)_per_s": 13.3}}, "300 °C": {"log10_of_the_rate_per_s": {"ωB97M-V": 0.4, "PBE0-D3(BJ)": 1.0, "r²SCAN-D4": 2.3, "ωB97M(2)": 0.5, "CCSD(T)": 0.5}, "spread_across_methods_in_powers_of_ten": 1.8, "in_ωB97M-V": {"set_by": "the saddle", "ΔH_kJ_per_mol": 143, "log10_of_the_prefactor_of_exp(−ΔH/RT)_per_s": 13.5}}, "400 °C": {"log10_of_the_rate_per_s": {"ωB97M-V": 2.5, "PBE0-D3(BJ)": 2.9, "r²SCAN-D4": 4.0, "ωB97M(2)": 2.5, "CCSD(T)": 2.6}, "spread_across_methods_in_powers_of_ten": 1.6, "in_ωB97M-V": {"set_by": "the saddle", "ΔH_kJ_per_mol": 143, "log10_of_the_prefactor_of_exp(−ΔH/RT)_per_s": 13.6}}}, "species": [{"species": "In(nPr)3", "name": "tripropylindium", "formula": "C9H21In", "spin": "singlet", "starts_relaxed": {"by the learned potential": 48, "by DFT, until clearly higher": 2}, "in_PBE0-D3(BJ)": {"bonds_to_the_centre": [{"ligand": "nPr", "count": 3, "distances_Å": {"In–C": 2.183}, "bond_order": 0.83, "relaxed_force_constant_N_per_m": 172, "ligand's_intrinsic_charge_e": -0.3}], "angles_degrees": {"C–In–C": [120]}, "centre's_charge_e": {"intrinsic": 0.89, "Bader": 1.19}, "dipole_moment_D": 0.22, "highest_filled_level_eV": -6.38, "orbital_gap_eV": 5.6, "zero_point_energy_kJ_per_mol": 730.9, "entropy_at_298_K_J_per_mol_K": 523, "strongest_harmonic_infrared_bands_[cm⁻¹,km/mol]": [[500, 70], [3009, 95], [3019, 136], [3089, 255], [3115, 108]], "atoms_Å": "In 0.000 0.000 0.000; C -2.607 0.177 2.249; C -2.913 0.677 0.847; C -1.712 1.341 0.185; H -2.247 0.990 2.885; H -1.830 -0.596 2.234; H -3.485 -0.259 2.730; H -3.756 1.378 0.900; H -3.260 -0.162 0.235; H -1.968 1.696 -0.819; H -1.401 2.223 0.752; C 0.617 -2.876 1.795; C 0.681 -3.019 0.284; C -0.313 -2.116 -0.435; H 1.303 -3.557 2.302; H 0.880 -1.860 2.110; H -0.391 -3.082 2.165; H 1.699 -2.796 -0.053; H 0.503 -4.069 0.022; H -1.338 -2.379 -0.157; H -0.246 -2.248 -1.520; C 1.672 1.363 2.689; C 2.114 1.856 1.322; C 2.024 0.777 0.250; H 2.258 0.494 3.000; H 0.618 1.061 2.682; H 1.780 2.131 3.457; H 1.501 2.717 1.037; H 3.141 2.234 1.399; H 2.355 1.163 -0.719; H 2.689 -0.058 0.491"}}, {"species": "InH(nPr)2", "name": "hydridodipropylindium", "formula": "C6H15In", "spin": "singlet", "starts_relaxed": {"by the learned potential": 36, "by DFT, until clearly higher": 3}, "in_PBE0-D3(BJ)": {"bonds_to_the_centre": [{"ligand": "H", "count": 1, "distances_Å": {"In–H": 1.742}, "bond_order": 0.91, "relaxed_force_constant_N_per_m": 175, "ligand's_intrinsic_charge_e": -0.19}, {"ligand": "nPr", "count": 2, "distances_Å": {"In–C": 2.177}, "bond_order": 0.85, "relaxed_force_constant_N_per_m": 175, "ligand's_intrinsic_charge_e": -0.29}], "angles_degrees": {"C–In–C": [123], "C–In–H": [119]}, "centre's_charge_e": {"intrinsic": 0.77, "Bader": 1.16}, "dipole_moment_D": 0.94, "highest_filled_level_eV": -6.58, "orbital_gap_eV": 5.44, "zero_point_energy_kJ_per_mol": 502.9, "entropy_at_298_K_J_per_mol_K": 435, "strongest_harmonic_infrared_bands_[cm⁻¹,km/mol]": [[508, 164], [1746, 365], [3025, 66], [3094, 142], [3117, 61]], "atoms_Å": "In 0.000 0.000 0.000; H -1.463 -0.895 -0.307; C 1.025 2.972 1.560; C 1.191 2.912 0.051; C 0.114 2.080 -0.632; H 1.785 3.599 2.030; H 1.104 1.975 2.006; H 0.046 3.376 1.830; H 1.181 3.935 -0.345; H 2.182 2.512 -0.187; H 0.260 2.064 -1.717; H -0.873 2.524 -0.471; C 3.422 -0.327 -0.685; C 3.023 -0.393 0.779; C 1.650 -1.016 0.992; H 2.728 0.301 -1.255; H 3.413 -1.321 -1.138; H 4.422 0.091 -0.818; H 3.049 0.614 1.206; H 3.783 -0.966 1.324; H 1.643 -2.054 0.645; H 1.398 -1.056 2.057"}}, {"species": "propene", "name": "propene", "formula": "C3H6", "smiles": "C=CC", "spin": "singlet"}], "run_times": ["search over shapes, conformers and spins, with the learned potential OrbMol-v2, 3 runs (9 to 31 atoms): 18 to 366 s each on 4 vCPUs (AMD EPYC).", "PBE0-D3(BJ) relaxations and vibrations, in the DFT code (31 atoms): 320 s on 16 vCPUs (AMD EPYC).", "single points in four functionals, with PBE0's charges and bond orders, in the DFT code, 2 runs (31 atoms): 164 to 309 s each on 16 vCPUs (AMD EPYC, Intel Xeon).", "PBE0-D3(BJ) relaxations and vibrations, in the DFT code (22 atoms): 254 s on 8 vCPUs (AMD EPYC).", "single points in four functionals, with PBE0's charges and bond orders, in the DFT code (22 atoms): 185 s on 8 vCPUs (AMD EPYC).", "PBE0-D3(BJ) relaxations and vibrations, in the DFT code (9 atoms): 12 s on 4 vCPUs (AMD EPYC).", "single points in four functionals, with PBE0's charges and bond orders, in the DFT code (9 atoms): 27 s on 4 vCPUs (AMD EPYC).", "PBE0 single points without and with spin–orbit coupling, in the DFT code, 3 runs (22 to 31 atoms): 17 to 33 s each on 8 vCPUs (AMD EPYC).", "CCSD(T) in a triple-zeta basis, and MP2 in a quadruple-zeta one, in the DFT code, 2 runs (31 atoms): 41 to 47 s each on one H200.", "CCSD(T) in a triple-zeta basis, and MP2 in a quadruple-zeta one, in the DFT code (22 atoms): 287 s on 32 vCPUs (AMD EPYC).", "PBE0 single points without and with spin–orbit coupling, in the DFT code (9 atoms): 4 s on 4 vCPUs (AMD EPYC).", "CCSD(T) in a triple-zeta basis, and MP2 in a quadruple-zeta one, in the DFT code (9 atoms): 7 s on 8 vCPUs (AMD EPYC).", "search for the saddle point, with the learned potential OrbMol-v2 (31 atoms): 1,235 s on 4 vCPUs (AMD EPYC).", "PBE0-D3(BJ) saddle search and vibrations, in the DFT code (31 atoms): 263 s on 16 vCPUs (Intel Xeon)."]}